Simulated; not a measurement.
{"formula": "Co5Ni6Ir", "space_group": "Immm", "property": "relaxed structure and formation energy", "method": {"name": "r²SCAN", "program": "dft", "known_error": "On magnetic metals in our tests, it missed measured formation enthalpies by 0.08 eV per atom and volumes by 2% on average. Its competing phases and elements may have used any of our builds. Put on one zero, their energies agreed within 0.13 meV per atom in nine of ten, but about one magnetic run in fifty ended in another state."}, "notes": ["A learned potential took the relaxation's first steps, and DFT finished it. No distortion of lower symmetry was looked for, except any that an order of spins or orbitals brings, so the crystal may be unstable against one.", "The values with spin–orbit coupling rest on a further run, with no atom moved and the spins started along c. All the others leave it out.", "The hull is built from a list of measured and predicted phases of these elements, in the same method. Most of those were relaxed by a learned potential and then loosely by DFT, which in a few left the potential's cell as it was.", "In our tests the cohesive energies of 22 transition metals missed by 0.4 eV per atom on average, and a compound carries its elements' errors in proportion.", "The states at the Fermi level are averaged over about 0.1 eV.", "A label such as Co1 counts that element's sites, in the structure's order.", "The formation energy is relative to ferromagnetic fcc Co (lower in r²SCAN than its usual form), ferromagnetic fcc Ni and fcc Ir.", "Our list of phases has no other structure of this formula, so none was compared.", "r²SCAN puts the magnetic metals Cr, Fe and Co too low in energy beside many of their compounds, so one that has been made can seem unstable, most of all where that element is among its competing phases. In our tests, the formation energies of CoSb, Co₂P, Zr₂Co, HfCo₂, FeGe, FeSi and Cr₃Si lay about 0.1 to 0.2 eV per atom above measured ones, but those of Pt's alloys with Cr or Fe (CrPt₃, FePt, FePt₃ and Fe₃Pt) lay about as far below.", "The magnetic orders were compared without spin–orbit coupling, which is strong on Ir, and can change which is lowest.", "r²SCAN can give a metal moments that are too large, or that the real one lacks, and can choose the wrong order."], "values": {"formation_energy_eV_per_atom": -0.009, "energy_above_hull_meV_per_atom": 15, "cohesive_energy_eV_per_atom": 4.9, "band_gap_eV": 0.0, "states_at_fermi_level_per_eV_per_atom": 0.63, "unenhanced_sommerfeld_coefficient_mJ_per_K2_per_mol_of_atoms": 1.49, "density_g_per_cm3": 10.52, "volume_Å3_per_atom": 11.03, "magnetic_order": "ferromagnetic", "kind_of_order_is_decided_in_this_method": true, "net_moment_μB_per_formula_unit": 14.8, "formation_energy_with_spin_orbit_eV_per_atom": -0.01, "band_gap_with_spin_orbit_eV": 0.0, "states_at_fermi_level_with_spin_orbit_per_eV_per_atom": 0.65, "dimensions_of_bonding": 3, "is_polar": false, "nearest_neighbours_Å": {"Co–Co": 2.43, "Ni–Ni": 2.44, "Co–Ir": 2.51}, "neighbours": {"Co1": "4 Co at 2.44 Å and 8 Ni (4 at 2.50 and 4 at 2.51 Å) [cuboctahedron]", "Co2": "2 Co at 2.43 Å, 8 Ni (2 at 2.45, 4 at 2.54 and 2 at 2.59 Å) and 2 Ir at 2.51 Å [cuboctahedron]", "Co3": "4 Co (2 at 2.43 and 2 at 2.44 Å) and 8 Ni (2 at 2.47, 4 at 2.51 and 2 at 2.54 Å) [cuboctahedron]", "Ni1": "4 Ni at 2.47 Å, 6 Co (2 at 2.47, 2 at 2.50 and 2 at 2.59 Å) and 2 Ir at 2.55 Å [cuboctahedron]", "Ni2": "4 Ni (2 at 2.44 and 2 at 2.47 Å), 7 Co (1 at 2.45, 3 at 2.51 and 3 at 2.54 Å) and 1 Ir at 2.54 Å [cuboctahedron]", "Ir": "4 Co at 2.51 Å and 8 Ni (4 at 2.54 and 4 at 2.55 Å) [cuboctahedron]"}, "shortest_distances_of_other_pairs_Å": {"Ir–Ir": 3.5}, "lowest_mixture_of_other_formulas": [{"formula": "CoNi", "space_group": "Pmma", "share_of_atoms": 0.833, "formation_energy_eV_per_atom": -0.024, "structure_is_from": "our own calculations"}, {"formula": "NiIr", "space_group": "I4_1/amd", "share_of_atoms": 0.167, "formation_energy_eV_per_atom": -0.021, "structure_is_from": "Alexandria"}], "energy_above_that_mixture_meV_per_atom": 15}, "structure": {"cell": {"a": 3.495, "b": 7.285, "c": 10.399}, "sites": [["Co", "2a", 0, 0, 0], ["Co", "4i", 0, 0, 0.3269], ["Co", "4j", 0.5, 0, 0.164], ["Ni", "4h", 0, 0.2546, 0.5], ["Ni", "8l", 0, 0.2476, 0.1679], ["Ir", "2d", 0.5, 0, 0.5]], "relaxed_in": "r²SCAN", "before_relaxation": {"source": "a calculated one from the Alexandria database", "space_group": "Immm", "cell": {"a": 3.532, "b": 7.266, "c": 10.56}, "sites": [["Co", "2a", 0, 0, 0], ["Co", "4i", 0, 0, 0.3279], ["Co", "4j", 0.5, 0, 0.1653], ["Ni", "4h", 0, 0.2562, 0.5], ["Ni", "8l", 0, 0.247, 0.1682], ["Ir", "2d", 0.5, 0, 0.5]]}}, "run_times": {"relaxation_and_ground_state": ["The learned potential PET-OMat, first guess at the structure, which DFT may not use (12 atoms): 7 s on 4 vCPUs (AMD EPYC).", "r²SCAN single point, 28 runs (12 atoms): from 16 s (80 k-points, spin-polarised) to 49 s (288 k-points, spin-polarised, light settings) on 4 vCPUs (Intel Xeon), summing to 16 min.", "r²SCAN single point, 25 runs (spin-polarised): from 7 s (24 atoms, 144 k-points, light settings) to 2.1 min (24 atoms, 330 k-points) on 16 vCPUs, summing to 9.5 min.", "r²SCAN relaxation, 7 runs (spin-polarised): from 13 s (12 atoms, 288 k-points, 6 steps) to 55 s (24 atoms, 162 k-points, 6 steps) on 16 vCPUs, summing to 3.6 min.", "r²SCAN single point with band energies (12 atoms, 675 k-points, bands at 306 k-points, spin-polarised): 91 s on 16 vCPUs (Intel Xeon).", "r²SCAN single point with density of states (12 atoms, 135 k-points, 1,080-point k-mesh for the density of states, spin-polarised): 23 s on 16 vCPUs (Intel Xeon).", "r²SCAN+SOC single point with density of states (12 atoms, 135 k-points, 1,080-point k-mesh for the density of states): 77 s on 16 vCPUs (Intel Xeon).", "Together these used 5.4 vCPU-hours."]}}